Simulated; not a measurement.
{"formula": "AgCrO2F2", "space_group": "P2_1/m", "property": "effective masses", "method": {"name": "r²SCAN+U without spin–orbit coupling or phonons, as the bare bands' conductivity masses, averaged over each edge's carriers at 300 K", "program": "The DFT code and BoltzTraP2 26.3.1"}, "notes": ["A carrier's mass is the harmonic mean over directions.", "The distance to the next band is the least at one k-point, among the states within 0.1 eV of the edge.", "The masses are averaged over magnetic domains.", "The moments are held in their order, which a real crystal may have lost at 300 K. Another order, even of nearly the same energy, can halve or double a heavy mass.", "These masses can depend strongly on the U, and with the same U two codes differed by a quarter in one of our tests. Real carriers in such a crystal may hop as small polarons, which are left out.", "The remaining notes are on the crystal's structure and ground state.", "r²SCAN+U can choose the wrong magnetic order, or give one to a crystal that really has none."], "caution": "Some of these results are doubtful; see the notes after them.", "structure": {"cell": {"a": 6.669, "b": 3.581, "c": 6.906, "beta": 115.11}, "sites": [["Ag", "2e", 0.1673, 0.25, 0.2524], ["Cr", "2e", 0.3581, 0.25, 0.8021], ["O", "2e", 0.1726, 0.25, 0.5607], ["O", "2e", 0.5861, 0.25, 0.1242], ["F", "2e", 0.1251, 0.25, 0.9021], ["F", "2e", 0.5939, 0.25, 0.7197]], "relaxed_in": "r²SCAN+U (U = 1 eV on Cr)", "starting_structure": "a calculated one from the Open Quantum Materials Database"}, "values": {"electron_mass_mₑ": 6.0, "electron_masses_by_direction_mₑ": {"at 6° from the normal to the ab plane": 3.5, "along b": 7.7, "at 6° from a": 11}, "electron_density_of_states_mass_mₑ": 7.7, "effective_density_of_conduction_states_at_300_K_per_cm3": 5.4e+20, "distance_to_the_next_conduction_band_of_its_spin_eV": 0.08, "hole_mass_mₑ": 4.6, "hole_masses_by_direction_mₑ": {"along b": 2.4, "at 5° from c": 6.4, "at 5° from the normal to the bc plane": 12}, "hole_density_of_states_mass_mₑ": 8.3, "effective_density_of_valence_states_at_300_K_per_cm3": 5.9e+20, "distance_to_the_next_valence_band_of_its_spin_eV": 0.0}, "ground_state": {"method": "r²SCAN+U", "program": "dft", "energy_above_hull_meV_per_atom": 95, "magnetic_order": "antiferromagnetic"}, "notes_on_the_results": {"notes": ["HSE06 puts a band edge in another valley, so the masses may differ from these.", "The gap of these bands, 0.83 eV, is well under HSE06's, 1.78, but HSE06 can overstate the gaps of such compounds, so either may be the nearer.", "The magnetic cell is twice as large as the crystal's primitive cell. That folds the bands, so the next band can be the same one, brought from another wavevector.", "The remaining notes are on the crystal's structure and ground state.", "In its magnetic order, a distortion shifts atoms by up to 0.01 Å, which is averaged out in the structure that is given.", "In our tests on oxides of tetravalent or pentavalent Cr, so narrow a gap in r²SCAN with a U was typically a quarter of HSE06's. So it may be several times too narrow, though the only one that we could set against measurement was too wide."], "on_the_method": {"known_error": "We have no test on magnets or on bands as narrow as its electrons' and holes', whose masses depend strongly on the functional and the U, and whose real carriers often hop as small polarons."}}, "run_times": {"this_property": ["r²SCAN+U single point with band energies, 6 runs (24 atoms, 128 k-points, spin-polarised): from 22 s (bands at 1 k-point) to 93 s (bands at 320 k-points) on 16 vCPUs (AMD EPYC), summing to 6.2 min.", "BoltzTraP2, band interpolation and Boltzmann transport (24 atoms, 16 bands, 616 irreducible k-points): 12 s on 4 vCPUs (Intel Xeon).", "Together these used 1.7 vCPU-hours."]}}